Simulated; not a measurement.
{"formula": "Pr3Si2O8Cl", "space_group": "C2/c", "property": "electronic permittivity and Born charges", "method": {"name": "HSE06 perturbation theory, with the ions held, on the structure from r²SCAN", "program": "our DFT code", "known_error": "In our tests of HSE06 on 19 crystals without moments, the electronic permittivity was typically 2% from the measured one, and at worst 35% too low, but no tested crystal had 4f in the core."}, "notes": ["The indices and the reflectance, at normal incidence, hold well below the gap and above the vibrations, and the polarisability is by Clausius and Mossotti's relation. A single permittivity is a mean over directions, and the single index and the reflectance follow from the mean electronic permittivity. The principal indices are listed lowest first, and the birefringence is their spread.", "Tensors have x along a and y in the plane of a and b, and a Born tensor is that of the atom at its site's listed position, with a row for each direction of the field. An element's sites are numbered in the structure's order.", "The structure's stability wasn't tested in HSE06.", "The remaining notes are on the crystal's structure and ground state.", "Pr is calculated as trivalent, with its 4f electrons held in the core, so their moment and levels are left out. Its PAW file is pslibrary's, regenerated with an added f projector that was set by agreement with VASP.", "Pr's filled 4f level can really lie above the anions' bands, and narrow the gap greatly.", "The gap in r²SCAN is usually too narrow, unless a real 4f level lies inside it."], "structure": {"cell": {"a": 14.268, "b": 6.477, "c": 8.834, "beta": 98.27}, "sites": [["Pr", "4e", 0, 0.071, 0.25], ["Pr", "8f", 0.1862, 0.3943, 0.672], ["Si", "8f", 0.1584, 0.0538, 0.0264], ["O", "8f", 0.0778, 0.1242, 0.5342], ["O", "8f", 0.1459, 0.2358, 0.1469], ["O", "8f", 0.1541, 0.1136, 0.8476], ["O", "8f", 0.239, 0.4416, 0.4192], ["Cl", "4e", 0, 0.5228, 0.25]], "relaxed_in": "r²SCAN", "starting_structure": "a calculated one from the Materials Project"}, "values": {"electronic_permittivity": 3.37, "refractive_index": 1.84, "principal_refractive_indices": [1.819, 1.839, 1.853], "birefringence": 0.033, "reflectance_below_the_gap": 0.087, "electronic_polarisability_Å3_per_formula_unit": 21.3, "electronic_permittivity_tensor": [[3.39, 0, -0.06], [0, 3.38, 0], [-0.06, 0, 3.36]], "born_charges_e": [{"site": "Pr1", "mean": 3.99, "tensor": [[4.47, 0, -0.04], [0, 3.49, 0], [-0.01, 0, 4.02]]}, {"site": "Pr2", "mean": 3.99, "tensor": [[3.74, 0.24, -0.15], [0.17, 4.37, 0.12], [-0.15, 0.11, 3.88]]}, {"site": "Si", "mean": 2.93, "tensor": [[2.74, 0.06, -0.07], [-0.03, 2.74, 0.12], [-0.11, 0.04, 3.31]]}, {"site": "O1", "mean": -2.05, "tensor": [[-2.02, 0.02, -0.1], [0.02, -1.97, -0.15], [-0.13, -0.21, -2.18]]}, {"site": "O2", "mean": -2.05, "tensor": [[-1.93, -0.11, 0.14], [-0.11, -2.49, -0.41], [0.18, -0.4, -1.73]]}, {"site": "O3", "mean": -2.09, "tensor": [[-1.96, -0.23, 0.05], [-0.2, -1.79, 0.37], [0.06, 0.39, -2.52]]}, {"site": "O4", "mean": -2.09, "tensor": [[-1.96, -0.16, 0.02], [-0.17, -1.89, 0.15], [0.05, 0.11, -2.44]]}, {"site": "Cl", "mean": -1.26, "tensor": [[-1.69, 0, 0.25], [0, -1.44, 0], [0.22, 0, -0.65]]}]}, "ground_state": {"method": "r²SCAN", "program": "our DFT code", "energy_above_hull_meV_per_atom": 0, "magnetic_order_without_4f_moments": "none"}, "run_times": {"this_property": ["Our DFT code, HSE06 single point (28 atoms, 9 k-points): 76 s on 16 vCPUs (Intel Xeon).", "Our DFT code, HSE06 DFPT permittivity and Born charges with their ground state (28 atoms, 9 k-points): 7.7 min on 16 vCPUs (Intel Xeon).", "Together these used 2.4 vCPU-hours."]}}